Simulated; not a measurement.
{"formula": "Nd3CoAlS7", "space_group": "P6_3", "property": "relaxed structure and formation energy", "method": {"name": "r²SCAN", "program": "our DFT code", "known_error": "On compounds of trivalent lanthanides with 4f in the core in our tests, it missed measured volumes by 1.5% and five formation enthalpies by 0.1 eV per atom on average. Its competing phases and elements may have used one too. Put on one zero, their energies agreed within 0.13 meV per atom in nine of ten, but about one magnetic run in fifty ended in another state."}, "notes": ["The hull is built from a list of measured and predicted phases of these elements, in the same method. Most of those were relaxed by a learned potential and then loosely by DFT, which in a few left the potential's cell as it was.", "A label such as S1 counts that element's sites, in the structure's order.", "Our list of phases has no other structure of this formula, so none was compared.", "Nd is calculated as trivalent, with its 4f electrons held in the core, so their moment and levels are left out. Its PAW file is pslibrary's, regenerated with an added f projector that was set by agreement with VASP.", "Holding 4f in the core leaves false steps in formation energy from one lanthanide to the next. The energy above the hull mostly cancels these steps. A frozen 4f shell overstates the lanthanides' contraction. In our r²SCAN tests against measured cells, insulators' volumes were typically 2% too large with Pr or Nd and 1 to 2% too small with Dy to Tm, against 0.5% too large with Y, La or Lu.", "Its gap is called direct or indirect in the zone of the magnetic cell, which is twice as large as the crystal's primitive cell and folds its bands.", "r²SCAN can choose the wrong magnetic order, or give one to a crystal that really has none."], "caution": "Some of these results are doubtful; see the notes after them.", "structure": {"cell": {"a": 9.903, "c": 6.196}, "sites": [["Nd", "6c", 0.153, 0.3765, 0], ["Co", "2a", 0, 0, 0.3145], ["Al", "2b", "1/3", "2/3", 0.4237], ["S", "2b", "1/3", "2/3", 0.7826], ["S", "6c", 0.0961, 0.23, 0.5806], ["S", "6c", 0.095, 0.5719, 0.278]], "relaxed_in": "r²SCAN", "before_relaxation": {"source": "a calculated one from the Materials Project", "space_group": "P6_3", "cell": {"a": 9.981, "c": 6.022}, "sites": [["Nd", "6c", 0.1416, 0.3713, 0], ["Co", "2a", 0, 0, 0.2868], ["Al", "2b", "1/3", "2/3", 0.4239], ["S", "2b", "1/3", "2/3", 0.7927], ["S", "6c", 0.0845, 0.2194, 0.5467], ["S", "6c", 0.0966, 0.5795, 0.2766]]}}, "values": {"formation_energy_eV_per_atom": -1.848, "energy_above_hull_meV_per_atom": 12, "band_gap_eV": 0.79, "gap_is_direct": true, "least_direct_gap_eV": 0.79, "density_g_per_cm3": 4.69, "volume_Å3_per_atom": 21.93, "magnetic_order_without_4f_moments": "antiferromagnetic", "kind_of_order_is_decided_in_this_method": false, "net_moment_without_4f_moments_μB_per_formula_unit": 0.0, "dimensions_of_bonding": 3, "is_polar": true, "nearest_neighbours_Å": {"Al–S": 2.22, "Co–S": 2.45, "Nd–S": 2.85}, "neighbours": {"Nd": "7 S at 2.85 to 3.07 Å [1 more S at 3.81 Å]", "Co": "6 S (3 at 2.45 and 3 at 2.58 Å) [CoS₆ octahedron, angles 83 to 94°]", "Al": "4 S (1 at 2.22 and 3 at 2.25 Å) [AlS₄ tetrahedron, angles 105 to 114°]", "S1": "1 Al at 2.22 Å and 3 Nd at 2.85 Å", "S2": "2 Co at 2.45 and 2.58 Å (76° apart) and 3 Nd (1 at 2.85, 1 at 2.89 and 1 at 2.90 Å)", "S3": "1 Al at 2.25 Å and 3 Nd (1 at 2.86, 1 at 2.92 and 1 at 3.07 Å)"}, "shortest_distances_of_other_pairs_Å": {"Co–Co": 3.1, "Nd–Co": 3.44, "Nd–Al": 3.63}, "lowest_mixture_of_other_formulas": [{"formula": "Nd9Al5S21", "space_group": "R3", "share_of_atoms": 0.583, "formation_energy_eV_per_atom": -2.017, "structure_is_from": "the Materials Project"}, {"formula": "Nd2S3", "space_group": "Pnma", "share_of_atoms": 0.25, "formation_energy_eV_per_atom": -2.39, "structure_is_from": "the Materials Project"}, {"formula": "CoS", "space_group": "F-43m", "share_of_atoms": 0.167, "formation_energy_eV_per_atom": -0.51, "structure_is_from": "our own calculations"}], "energy_above_that_mixture_meV_per_atom": 12}, "notes_on_the_results": {"notes": ["DFT reaches this structure both by itself and after a learned potential has taken the relaxation's first steps. No distortion of lower symmetry was looked for, except any that an order of spins or orbitals brings, so the crystal may be unstable against one.", "Its opposed spins lie so far apart that its lead over parallel ones probably comes from another filling of the orbitals, and not from their coupling, so the kind of order isn't decided.", "Through its 7 S, Nd shares a face with 1 Co, edges with 4 Nd, 1 Co and 1 Al, and corners with 6 Nd, 1 Co and 2 Al. Through its 6 S, Co shares faces with 3 Nd and 2 Co, edges with 3 Nd, and corners with 3 Nd. Through its 4 S, Al shares edges with 3 Nd, and corners with 6 Nd.", "The formation energy is relative to double hcp Nd, ferromagnetic fcc Co (lower in r²SCAN than its usual form), fcc Al and orthorhombic S₈.", "The relaxed crystal is itself among the listed phases, one from the Materials Project, and the Materials Project or the COD lists a sample in its space group.", "In its magnetic order, a distortion shifts atoms by up to 0.02 Å, which is averaged out in the structure that is given.", "Without a U, the gap in r²SCAN of a compound with moments on an open d shell can be several times too narrow."]}, "run_times": {"relaxation_and_ground_state": ["The learned potential PET-OMat, first guess at the structure, which DFT may not use (24 atoms): 10 s on 4 vCPUs (AMD EPYC).", "Our DFT code, r²SCAN single point, 3 runs (24 atoms): from 23 s (45 k-points, light settings) to 58 s (36 k-points, spin-polarised) on 4 vCPUs (AMD EPYC), summing to 2.1 min.", "Our DFT code, r²SCAN single point, 34 runs: from 10 s (24 atoms, 112 k-points, light settings) to 4.4 min (48 atoms, 64 k-points, spin-polarised, light settings) on 16 vCPUs (AMD EPYC), summing to 36 min.", "Our DFT code, r²SCAN relaxation, 8 runs (spin-polarised): from 17 s (24 atoms, 45 k-points, 2 steps) to 2.3 min (48 atoms, 24 k-points, 7 steps) on 16 vCPUs (AMD EPYC), summing to 10 min.", "Our DFT code, r²SCAN single point, 2 runs (24 atoms, spin-polarised): 32 s (112 k-points, light settings) and 49 s (96 k-points) on 16 vCPUs (AMD EPYC).", "Our DFT code, r²SCAN relaxation, 2 runs (24 atoms, spin-polarised): 3.6 min (45 k-points, 7 steps) and 4.4 min (96 k-points, 8 steps) on 16 vCPUs (AMD EPYC).", "Our DFT code, r²SCAN single point with band energies, 2 runs (48 atoms, 48 k-points, spin-polarised): 2.8 min (bands at 10 k-points) and 3.3 min (bands at 54 k-points) on 16 vCPUs (AMD EPYC).", "Together these used 17 vCPU-hours."]}}